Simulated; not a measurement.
{"step": "Ni(acac)* + H* → Ni* + Hacac*", "abbreviations": {"Hacac": "acetylacetone (enol), C5H8O2", "acac": "acetylacetonate, C5H7O2"}, "face": "Ni₂Al₃(10-11)", "about": "Part of a network of reactions for the thermal atomic layer deposition of Ni2Al3 on itself. The slab was cut from the crystal at rev-vdW-DF2's lattice (a = 4.023, c = 4.895 Å), and is 8.5 Å thick, with its lowest 56% of atoms held and Al outermost. In rev-vdW-DF2 it had the lowest surface energy of 27 endings of 9 low-index faces that aren't polar, each in its smallest cell, at chemical potentials midway between those of the film's equilibria with its two neighbouring solids. In rev-vdW-DF2's tests of this slab with Cl, CO and an adatom, a finer k-mesh than the energies' moved an energy of adsorption by up to 0.01 eV (0.9%), a wider cell (where the site was the same) by 0.01 eV (0.9%), and more held layers by 0.04 eV (2.9%), where the percentages are of those energies' mean size.", "method": "Plane-wave PAW DFT in our DFT code. rev-vdW-DF2 made the structures and vibrations, from starts that learned potentials proposed, and r²SCAN+rVV10, optB88-vdW and RPBE are single points on those structures. optB88-vdW is close kin to rev-vdW-DF2, so their agreement shows little, and RPBE has no dispersion, so it binds large fragments too weakly. A star marks what is adsorbed. Each fragment is alone in its cell on a clean face, where a film that grows is crowded and rough. Energies are electronic, with no zero-point energy unless they say so. The slab is Al60Ni30, with its lowest 50 atoms held, in a cell of 1.21 nm² by 27.5 Å, with a dipole correction. Its k-mesh is 2×2 shifted for structures and 3×3 for energies, which are extrapolated from a Gaussian smearing of 0.2 eV. Each energy had a search for lower electronic states. rev-vdW-DF2's also tested for a magnet, and the other methods have spin only where it found one. Wavenumbers are with the slab held still, so by the reduced mass the stretch of a bond to one of its atoms is too low, by up to about half where that atom is much the lighter. Reactants and products are each at their lowest found, and apart, from runs that aren't among those timed here. Atoms count as bonded within 1.22 times the sum of their covalent radii plus 0.1 Å, and hollows of different stacking aren't told apart.", "search": "The learned potential PET-MAD began 32 scans, and refined the lowest, which it also tried at 24 other places. Another learned potential climbed from 32 copies of the lowest tops. A second search began from a low pose of Ni(acac)* that DFT had relaxed. DFT tried 1 of the lowest paths, and a lower one may exist. Moves between sites and conformers are taken to be faster than the step. One calculator jumped between all these structures, which is the likely cause of any warning on its trajectory's energy.", "known_errors": ["Against 15 barriers of small molecules on Ru, Rh, Ir and NiAl, derived from measurements (three are those of functionals that match molecular beams, one of them RPBE), the mean absolute error was 0.41 eV (46% of the mean size) in rev-vdW-DF2, 0.50 (55%) in r²SCAN+rVV10, 0.35 (39%) in optB88-vdW and 0.16 (18%) in RPBE. On average rev-vdW-DF2 put the 7 from the gas 0.56 eV (77%) too low, the 5 splittings on the surface 0.29 eV (31%) too low and the 3 recombinations 0.28 eV (22%) too high. In rev-vdW-DF2, 29 differences between them of over 0.2 eV (0.87 on average) were 58% off, and 86% had the right sign. So rev-vdW-DF2 missed our pass mark (0.2 eV and 25%, with differences under 50% off and 85% right in sign). RPBE met it. Trends between faces are barely tested. No measured case had a halogen, a precursor or a large ligand, or was on Mo or a silicide.", "In all 26 whole reactions that were checked against tabulated enthalpies (of metal halides, carbonyls and RuO₄), all four methods put the way from the gaseous precursor to the film too far uphill, by a mean 1.6 to 1.9 eV a molecule (47% to 57% of the mean size). Their spread doesn't show this error, and how it's shared among the steps is unknown.", "A random 162 steps were searched again on PET-MAD alone, about three times as hard and from another seed. In rev-vdW-DF2 its top was over 0.1 eV lower (about 14% of a typical barrier) in 24, and that much higher in 11. Only 10 of the lower ones were converged saddles that lead to the products, and those were at most 0.5 eV lower.", "As a test of the program alone, VASP made r²SCAN+rVV10 single points on the same structures for 1099 steps of smaller fragments without spin. Its barriers differed from our DFT code's by a mean 0.004 eV (0.6% of their mean size), and by at most 0.03."], "outcome": "On the lowest proposed path DFT couldn't converge this step's saddle, so the barrier is only an estimate, which may be too high or too low. The top is no stationary point: DFT relaxed it with its reacting coordinates held where PET-MAD's path was highest, and with springs on any other bond within the adsorbate that was about to part. ", "reaction_energy_eV": {"rev-vdW-DF2": 0.77, "r²SCAN+rVV10": 0.93, "optB88-vdW": 0.82, "RPBE": 0.72, "range": "0.21 eV, 26% of their mean size (0.16 eV without RPBE)", "signs": "agree"}, "in_rev-vdW-DF2": {"apart": {"Ni(acac)*": "Ni to 4 Al; C to 1 Al; O to 2 Al; O to 1 Al", "H*": "H to 1 Al", "Ni*": "Ni to 4 Al", "Hacac*": "O to 1 Al (×2); C to 1 Al"}, "at_the_top": {"bonds_to_the_slab_Å": {"Ni1–Al(s)": [2.32, 2.33, 2.34, 2.42], "C8–Al(s)": [2.11], "C10–Al(s)": [2.09], "O15–Al(s)": [1.81, 1.93]}, "own_bonds_Å": {"C2–C6": 1.5, "C6–O7": 1.29, "C6–C8": 1.43, "C8–C10": 1.52, "C10–C11": 1.52, "C10–O15": 1.51, "Ni1–H16": 1.8, "O7–H16": 1.22}, "bader_charge_e": -4.01, "bader_charges_e": {"Ni1": -1.85, "C2": 0.01, "C6": 0.72, "O7": -1.08, "C8": -0.49, "C10": -0.18, "C11": 0.03, "O15": -1.44}, "work_function_eV": {"clean": 3.87, "with_it": 3.73}, "largest_move_of_a_slab_atom_Å": 0.43, "wavenumbers_cm-1": "1072i 66 87 119 132 152 159 175 185 191 211 232 261 279 314 439 470 501 529 602 636 697 736 798 892 923 986 990 998 1069 1081 1119 1175 1342 1344 1362 1406 1418 1422 1430 1477 2909 2934 2962 2975 2992 2997 3025"}}, "run_times": ["a search for a fragment's poses with the learned potential PET-MAD (105 atoms): 977 s on 16 vCPUs (AMD EPYC).", "a search for a step's saddles with the learned potential PET-MAD, 2 runs (106 atoms): 2,546 to 5,036 s each on 16 vCPUs (AMD EPYC).", "rev-vdW-DF2 search for a saddle and its ends in our DFT code, with the learned potential PET-MAD choosing the steps, 2 runs (106 atoms): 1,399 to 3,671 s each on 16 vCPUs (AMD EPYC).", "rev-vdW-DF2 relaxation of a slab in our DFT code (90 atoms): 31 s on 16 vCPUs (AMD EPYC).", "rev-vdW-DF2 single point on a slab in our DFT code, with a search for lower electronic states, 3 runs (90 to 106 atoms): 22 to 587 s each on 16 vCPUs (AMD EPYC, Intel Xeon).", "r²SCAN+rVV10 single point on a slab in our DFT code, with a search for lower electronic states, 2 runs (90 to 106 atoms): 169 to 209 s each on 16 vCPUs (AMD EPYC, Intel Xeon).", "optB88-vdW single point on a slab in our DFT code, with a search for lower electronic states, 2 runs (90 to 106 atoms): 122 to 123 s each on 16 vCPUs (Intel Xeon).", "RPBE single point on a slab in our DFT code, with a search for lower electronic states, 2 runs (90 to 106 atoms): 92 to 205 s each on 16 vCPUs (Intel Xeon).", "searches for saddles and their ends with a learned potential, and not DFT (106 atoms): 24 s on one shared H100.", "rev-vdW-DF2 force constants of an adsorbate by finite differences in our DFT code, 3 runs (106 atoms): 566 to 1,373 s each on 16 vCPUs (AMD EPYC, Intel Xeon)."]}